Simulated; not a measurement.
{"formula": "MnNbS4", "space_group": "C2/m", "property": "Bader charges", "method": {"name": "r²SCAN+rVV10, with Bader's analysis of the density", "program": "our DFT code", "known_error": "In our tests on over 100 crystals, our DFT code's and VASP's mean charges of an element differed by 0.01 e in the median, and by about 0.3 e at most, in perchlorates, where our DFT code's match a calculation with all the electrons."}, "notes": ["A Bader charge is not an oxidation state: in a salt it's usually smaller, and in an alloy it also counts how the atoms share the space.", "Our own script averages the atoms' charges, and gives any maximum of the density on a bond between two like atoms of a non-metal or metalloid to those atoms.", "Electrons between the atoms, as in an electride, count as an atom's unless the density has a maximum there.", "The remaining notes are on the crystal's structure and ground state.", "Without a U, r²SCAN+rVV10 can turn an insulating sulfide or selenide with moments into a metal, as r²SCAN did GaV₄S₈ in our tests, though most such metals had no gap in HSE06 either.", "r²SCAN+rVV10 can give a metal moments that are too large, or that the real one lacks, and can choose the wrong order."], "structure": {"cell": {"a": 12.9, "b": 3.441, "c": 5.93, "beta": 117.79}, "sites": [["Mn", "2a", 0, 0, 0], ["Nb", "2d", 0, 0.5, 0.5], ["S", "4i", 0.1246, 0, 0.4469], ["S", "4i", 0.3782, 0, 0.041]], "relaxed_in": "r²SCAN+rVV10", "starting_structure": "a calculated one from the Alexandria database"}, "values": {"mean_charges_e": {"Mn": 1.32, "Nb": 1.98, "S": -0.83}, "mean_basin_volumes_Å3": {"Mn": 9.4, "Nb": 11.9, "S": 23.8}}, "ground_state": {"method": "r²SCAN+rVV10", "program": "our DFT code", "energy_above_hull_meV_per_atom": 74, "magnetic_order": "ferromagnetic"}, "run_times": {"this_property": ["Our DFT code, r²SCAN+rVV10 single point with Bader charges (6 atoms, 784 k-points, spin-polarised): 16 s on 16 vCPUs (AMD EPYC)."]}}